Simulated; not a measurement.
{"material": "amorphous Si₇₂Ca₁₇Y₁₁ oxynitride with 20% N", "nominal_atomic_percent": {"Ca": 6.5, "N": 12.35, "O": 49.39, "Si": 27.55, "Y": 4.21}, "how_its_cells_were_made": "The learned potential PET-MAD-S 1.6 cooled 6 melts of about 99 atoms (starting temperature 3800 to 4300 K) at 83 to 95 K/ps, with its pressure corrected to DFT's, to 45% of their starting temperature, and then to 300 K in a few ps. VASP, in r²SCAN+rVV10 without spin, then relaxed each glass's atoms and volume at 0 K. Springs kept the hot anions from pairing. So fast a quench leaves more disorder than a real glass has, and the composition may really crystallise or unmix.", "cell": "Number 3 of 6. One cell's values scatter about the glass's.", "atoms_in_the_cell": {"Ca": 6, "N": 12, "O": 48, "Si": 27, "Y": 4}, "structure": {"method": "A learned potential's quench, last relaxed in r²SCAN+rVV10 by our DFT code.", "cubic_cell_side_angstrom": 10.711, "positions_angstrom": {"Ca": [[1.74, 10.51, 0.66], [2.32, 3.25, 6.03], [9.83, 9.47, 7.75], [4.22, 8.05, 1.09], [7.23, 1.3, 9.24], [7.92, 6.94, 4.91]], "N": [[9.57, 5.28, 8.63], [3.83, 2.11, 7.25], [0.45, 3.54, 10.31], [8.43, 9.23, 3.65], [5.97, 0.1, 3.16], [8.09, 6.22, 2.2], [3.2, 8.72, 9.62], [3.13, 4.02, 9.66], [6.12, 8.13, 2.39], [10.23, 6.0, 0.65], [1.19, 8.23, 7.36], [3.61, 4.05, 2.24]], "O": [[8.56, 3.85, 0.35], [4.1, 10.32, 4.99], [5.77, 2.9, 9.2], [5.41, 4.24, 7.02], [3.39, 9.92, 2.34], [2.01, 1.51, 9.23], [6.95, 5.98, 8.19], [1.79, 6.7, 5.09], [6.55, 1.88, 6.95], [8.42, 0.61, 5.71], [5.86, 8.85, 9.94], [5.05, 9.19, 7.39], [10.37, 10.12, 1.51], [8.61, 3.32, 6.36], [5.67, 5.64, 3.38], [2.69, 5.59, 7.13], [10.3, 9.56, 5.55], [5.6, 5.99, 0.84], [3.63, 5.06, 4.84], [8.92, 7.34, 7.11], [10.12, 0.77, 3.8], [9.36, 1.29, 10.7], [2.48, 10.38, 7.61], [6.25, 8.78, 5.03], [9.13, 2.65, 8.74], [1.6, 1.1, 5.21], [8.31, 7.62, 9.71], [1.42, 6.01, 9.27], [0.23, 3.21, 4.68], [0.64, 9.66, 9.56], [0.43, 3.88, 7.2], [9.81, 5.63, 4.95], [2.78, 2.08, 0.73], [7.84, 10.0, 8.66], [3.8, 1.64, 3.32], [5.04, 6.57, 6.4], [1.01, 5.21, 3.17], [8.2, 1.08, 2.21], [1.37, 2.12, 2.71], [9.51, 4.04, 2.68], [0.81, 7.91, 2.94], [3.2, 6.63, 2.84], [4.51, 0.31, 9.14], [6.1, 2.5, 1.68], [8.05, 9.72, 0.54], [4.43, 6.05, 8.89], [3.59, 8.06, 5.48], [7.1, 2.38, 4.27]], "Si": [[4.09, 5.25, 3.27], [0.12, 5.27, 9.99], [9.05, 5.04, 1.46], [5.47, 5.71, 7.67], [4.86, 9.07, 5.79], [9.04, 0.21, 1.18], [1.65, 6.66, 3.43], [10.42, 4.55, 3.91], [3.24, 0.97, 8.26], [4.27, 0.08, 3.38], [7.49, 9.03, 9.86], [3.42, 6.41, 5.82], [1.84, 9.07, 8.64], [8.42, 6.56, 8.44], [9.26, 10.35, 4.62], [6.73, 9.28, 3.43], [6.44, 6.51, 2.15], [9.61, 3.75, 7.6], [2.91, 5.41, 8.81], [2.91, 2.57, 2.32], [0.64, 1.73, 4.11], [2.05, 2.87, 10.14], [5.3, 2.76, 7.64], [6.77, 1.6, 2.81], [4.61, 9.37, 8.97], [9.61, 2.84, 10.32], [7.67, 2.07, 5.76]], "Y": [[1.76, 9.53, 5.57], [0.35, 6.31, 6.82], [9.65, 8.0, 1.79], [5.07, 3.92, 0.37]]}}, "density": {"method": "The volume that VASP's r²SCAN+rVV10 gave after the learned potential's quench.", "known_error": "It was 4% from the measured density (root mean square) in 45 oxide glasses and dense films.", "g_per_cm3": 3.1}, "thermal_conductivity": {"method": "Calculated by the harmonic theory of Allen and Feldman, in r²SCAN+rVV10 without spin, by our plane-wave PAW DFT code. That relaxed the cell's atoms again at its volume, to 0.003 eV/Å, and found its force constants by perturbation theory, at 500 eV and Γ. They were interpolated to 4×4×4 wavevectors, with the long-ranged forces of the Born charges. A mode's diffusivity sums its couplings to the others by the heat flux, and we gave that sum's delta function a Gaussian's standard deviation of 1.5 meV, which is four spacings of the lower half of the modes. The modes have Bose–Einstein statistics, and the structure is frozen at every temperature. Anharmonicity, the long free paths of sound waves, any electrons' heat and a film's interfaces are left out.", "known_error": "It usually reads low, and it failed its check on films. For about 55 bulk oxide glasses at room temperature, it gave a median 0.8 of the measured value, and 0.65 to 1.1 for eight in ten. About a quarter of those were measured as diffusivities, which we multiplied by our own heat capacities. For 19 oxide and nitride films the median was 0.8 too, but that range was 0.5 to 1.6, and it predicted the changes between one laboratory's films no better than assuming none. In–Zn and In–Ga–Zn oxides read 0.45 to 0.75, and no oxide of Hf or Zr could be checked. Other temperatures are nearly unchecked, and the cold values can be much lower still, as Si₃N₄'s was at 100 K.", "at_300_k_w_per_m_k": 0.92, "along_x_y_and_z_at_300_k_w_per_m_k": [0.97, 0.929, 0.862], "by_temperature_w_per_m_k": {"100 K": 0.445, "150 K": 0.625, "200 K": 0.754, "250 K": 0.849, "300 K": 0.92, "400 K": 1.02, "500 K": 1.08, "600 K": 1.12}}, "dielectric_response": {"method": "Perturbation theory in r²SCAN+rVV10 by our DFT code, on a shifted 2×2×2 mesh, with the ions' part from the harmonic modes at Γ. One soft mode can dominate that part in a cell.", "known_error": "These weren't themselves checked against measurements. In 356 oxide cells both constants were a median 2% above those of a method in VASP, whose static constant erred by about 25% against measured oxides. That one was 1.6 to 1.8 times too high for five of nine films with much La or Zr, and only 0.4 to 0.6 of the four highest measured constants, those of Nb₂O₅, SrTa₂O₆, LaLuO₃ and a bismuth borate.", "electronic_dielectric_constant": 2.99, "static_dielectric_constant": 7.95, "mean_born_charges_e": {"Ca": 2.42, "N": -2.22, "O": -1.87, "Si": 3.24, "Y": 3.56}}, "run_times": ["r²SCAN+rVV10 relaxation, perturbation theory with a field and Allen–Feldman sums in our DFT code (97 atoms): 411 s on 16 vCPUs (AMD EPYC)."]}